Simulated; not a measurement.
{"formula": "Rb2PbRhCl8", "space_group": "P-1", "property": "effective masses", "method": {"name": "r²SCAN+rVV10 without spin–orbit coupling or phonons, as the bare bands' conductivity masses, averaged over each edge's carriers at 300 K", "program": "The DFT code and BoltzTraP2 26.3.1"}, "notes": ["A carrier's mass is the harmonic mean over directions.", "The distance to the next band is the least at one k-point, among the states within 0.1 eV of the edge.", "Spin–orbit coupling on its heavy atoms can change the masses markedly.", "The moments are held in their order, which a real crystal may have lost at 300 K. Another order, even of nearly the same energy, can halve or double a heavy mass.", "Values are capped at 50 mₑ. A heavier mass is only rough, and the interpolation's noise can make it far too light.", "The remaining notes are on the crystal's structure and ground state.", "Without spin–orbit coupling, the gap in r²SCAN+rVV10 of a compound of Pb, Bi or Po can be far wider than the real one, as it is in PbTe and Bi₂Te₃.", "r²SCAN+rVV10 can choose the wrong magnetic order, or give one to a crystal that really has none."], "caution": "Some of these results are doubtful; see the notes after them.", "values": {"electron_mass_mₑ": 3.1, "electron_masses_by_direction_mₑ": {"along b": 1.1, "at 2° from the normal to the bc plane": "over 50", "at 13° from c": "over 50"}, "electron_density_of_states_mass_mₑ": 6.0, "effective_density_of_conduction_states_at_300_K_per_cm3": 3.7e+20, "distance_to_the_next_conduction_band_of_its_spin_eV": 1.27, "hole_mass_mₑ": 2.8, "hole_masses_by_direction_mₑ": {"at 12° from b": 1.4, "at 20° from the normal to the bc plane": 3.3, "at 2° from the normal to the ab plane": 20}, "hole_density_of_states_mass_mₑ": 3.8, "effective_density_of_valence_states_at_300_K_per_cm3": 1.8e+20, "distance_to_the_next_valence_band_of_its_spin_eV": 0.18}, "structure": {"cell": {"a": 6.363, "b": 7.912, "c": 8.049, "alpha": 77.69, "beta": 72.54, "gamma": 73.39}, "sites": [["Rb", "2i", 0.3742, 0.3189, 0.3681], ["Pb", "1a", 0, 0, 0], ["Rh", "1c", 0, 0.5, 0], ["Cl", "2i", 0.1503, 0.5476, 0.6936], ["Cl", "2i", 0.1795, 0.0175, 0.658], ["Cl", "2i", 0.2495, 0.6447, 0.042], ["Cl", "2i", 0.2677, 0.2249, 0.0154]], "relaxed_in": "r²SCAN+rVV10", "starting_structure": "a calculated one from the Alexandria database"}, "ground_state": {"method": "r²SCAN+rVV10", "program": "dft", "energy_above_hull_meV_per_atom": 92, "magnetic_order": "antiferromagnetic"}, "notes_on_the_results": {"notes": ["Electrons: 1.07 mₑ along b, 71 at 2° from the normal to the bc plane and 110 at 13° from c, with a harmonic mean of 3.15. Their density-of-states mass, with all bands and valleys, is 6.01 mₑ. At the edge's own wavevector, the next band of its spin lies 1.57 eV higher. Among the states within 0.1 eV of the edge, that vertical distance falls to about 1.27 eV.", "The gap of these bands, 0.13 eV, is well under HSE06's, 0.76, so their edges may be other states than the real ones, or have other shapes.", "The magnetic cell is twice as large as the crystal's primitive cell. That folds the bands, so the next band can be the same one, brought from another wavevector."], "on_the_method": {"known_error": "We have no test on magnets or on bands as narrow as its electrons', whose masses depend strongly on the functional, and whose real carriers often hop as small polarons."}}, "run_times": {"this_property": ["r²SCAN+rVV10 single point with band energies, 5 runs (24 atoms, 144 k-points, spin-polarised): from 78 s (bands at 43 k-points) to 2.6 min (bands at 320 k-points) on 16 vCPUs (Intel Xeon), summing to 11 min.", "BoltzTraP2, band interpolation and Boltzmann transport (24 atoms, 12 bands, 556 irreducible k-points): 6 s on 4 vCPUs (Intel Xeon).", "Together these used 3.0 vCPU-hours."]}}